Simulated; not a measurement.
{"film": "amorphous In–Ga–Zn oxide (In:Ga:Zn = 10:1:1)", "defect": "one added H", "method": "Plane-wave PAW DFT in VASP 6.6.1, with the potentials In_d, Ga_d_GW, Zn, O and H, at 450 eV, in a periodic amorphous cell of about 72 metal atoms, made self-consistent at the one k-point (¼, ¼, ¼). Each run begins with a rough one in PBEsol, which in a charged cell gives a BRMIX warning, as it starts from neutral atoms. Every run is a single point at a structure that r²SCAN relaxed in our DFT code, in a cell that a learned potential had quenched. A defect's structure is a minimum from a search about one site. It needn't be the lowest there, nor its charge the stable one. The cell has one defect for about 100 O, and a uniform background cancels any charge. Its O are matched to the perfect film's by the least movement, which also names any vacant site, and a distance from the defect is from the nearest of that site and its H. r²SCAN and LAK are meta-GGAs, and HSE06 is a screened hybrid. A quadrupole coupling, as NMR sees it, is C_Q = eQV_zz/h, where V_zz is the largest principal value in size of the electric field gradient at the nucleus, with the atoms at rest and no spin. η is that tensor's asymmetry, from 0 to 1, and near 1 the sign of C_Q means little. Q is 2.85783 for ²H, −25.58 for ¹⁷O, 772 for ¹¹⁵In, 107 for ⁷¹Ga and 122 for ⁶⁷Zn, in mb (Pyykkö, Mol. Phys. 116, 1328, 2018), the last good to 8%. The cores are frozen, so their polarisation is left out. The atoms described are any H, any hydroxyl's O, the nearest metal to any H on metal and, where electrons are trapped, the nearby metal or pair of metals whose spheres gain most s electrons in r²SCAN. Beside an H, those must also match the metals that hold the electrons in our DFT code. If that leaves no O or no metal, the most changed one is added, which is that within 4 Å whose 1s level the defect moves most, up or down. In, Ga and Zn count as bonded to O within 2.65, 2.35 and 2.5 Å, and to H within 2.45, 2.2 and 2.25, and H to O within 1.3.", "film's_making": "The film is modelled by 7 cubic, periodic and stoichiometric cells of 177 atoms, with no surface and no hydrogen of their own. A learned potential cooled each from a melt, at 30 K/ps from 1,900 to 700 K, at no pressure. Most compositions were cooled more slowly, but those like this one then tend to crystallise. 1 more of this film's cells was dropped for beginning to crystallise. r²SCAN relaxed the cells to zero pressure, though a cube keeps a shear stress of about 1 GPa, and aged them: it put a vacancy (neutral, and +2) or a proton at each O, or a hydride beside each metal atom, relaxed, undid that and relaxed again, and kept any form that was over 0.04 eV lower with no O–O or metal–metal bond. A wider search can still find lower ones. A sputtered or ALD film isn't made so, and its structure may differ.", "known_errors": "Against PySCF's r²SCAN with all electrons in 11 small molecules, the gradients at In, Ga and Zn were on average 10 to 12% too small with the usual potentials, and 2 to 4% with semicore ones, which free the next s and p shells. With either they were about 4% too small at O, and 3% too large at H. In four cells of amorphous InGaZnO₄, semicore potentials raised In's by 10%, Ga's by 9% and Zn's by 4%. No value here is corrected for that. In five defects' cells with the usual potentials, a cutoff of 600 eV or four k-points moved an element's in r²SCAN by under 1% on average. No larger cell was tried, and no second code has repeated a film.", "lab_check": "Against seven measured couplings of Zn, Ga and O in crystalline oxides and hydroxides, r²SCAN's median miss was 20%, which misses our bar of 15%, LAK's 20% and HSE06's 18%. r²SCAN's were 20 to 26% too small at three Ga, 43% at the one Zn, and up to 17% too large at three O. With semicore potentials, which we tried afterwards, its median miss was 18%. We found none at In or H, or in a film.", "series": "Quadrupole couplings: added H atoms in amorphous In–Ga–Zn oxide (In:Ga:Zn = 10:1:1)", "cell": {"name": "cell 4, site 130", "atoms_with_no_defect": "In60 Ga6 Zn6 O105", "side_Å": 13.36, "film's_density_g/cm³": 6.57}, "charge": "+1", "hydrogen_is": "a hydroxyl", "atoms_within_4_Å_of_the_defect_or_described_below,_by_their_numbers_in_this_cell,_xyz_in_Å": "H 177: 0.00 0.00 0.00; O 142: -0.88 0.41 -0.06; O 118: 2.06 -0.38 0.71; In 26: -1.57 0.86 1.88; In 14: -2.14 -0.67 -1.39; Ga 64: 1.80 1.15 1.64; O 150: -0.33 -0.96 -2.54; O 88: 0.35 0.70 2.73; O 75: -1.29 -2.57 -0.47; O 130: 1.28 2.60 0.59; In 54: 2.74 -0.88 -1.21; Zn 67: 0.43 0.72 -3.12; O 163: 2.26 0.83 -2.24; In 2: 0.52 -2.81 -1.74; O 152: -1.72 2.88 0.60; O 128: -1.73 -1.15 2.75; In 20: -1.73 2.62 -1.43; O 108: 2.14 -2.81 -0.23; In 30: -1.49 -2.93 1.60; O 127: 0.07 2.66 -2.51; In 13: 1.99 2.78 -1.48; O 171: -2.57 1.15 -2.46; In 56: 2.45 -2.29 1.81; O 92: 0.50 -2.81 2.56", "nuclei": [{"nucleus": "²H of atom 177", "is": "a hydroxyl's H", "neighbours_(and_how_many_O_each_metal_has)": "nearest O at 0.973 and 2.21 Å; its O has In at 2.11 Å (6 O), In at 2.13 Å (6 O)", "C_Q_MHz": {"r²SCAN": 0.275, "LAK": 0.275, "HSE06": 0.276}, "η": {"r²SCAN": 0.06, "LAK": 0.06, "HSE06": 0.06}}, {"nucleus": "¹⁷O of atom 142", "is": "a hydroxyl's O", "neighbours_(and_how_many_O_each_metal_has)": "In at 2.11 Å (6 O), In at 2.13 Å (6 O); H at 0.973 Å", "from_the_defect_Å": 0.97, "in_the_perfect_film": "In at 2.01 Å (6 O), In at 2.05 Å (6 O), In at 2.22 Å (5 O)", "moved_from_there_Å": 0.39, "in_the_perfect_film_in_r²SCAN": {"C_Q_MHz": 3.81, "η": 0.72}, "C_Q_MHz": {"r²SCAN": -6.72, "LAK": -6.99, "HSE06": -6.7}, "η": {"r²SCAN": 0.6, "LAK": 0.52, "HSE06": 0.65}}, {"nucleus": "¹¹⁵In of atom 20", "is": "the most changed metal within 4 Å", "neighbours": "O at 1.98, 2.05, 2.08 and 2.10 Å; nearest metal Ga at 3.17 Å", "from_the_defect_Å": 3.45, "in_the_perfect_film": "O at 2.04, 2.06, 2.10, 2.17 and 2.22 Å; nearest metal In at 3.18 Å", "moved_from_there_Å": 0.15, "in_the_perfect_film_in_r²SCAN": {"C_Q_MHz": 142, "η": 0.99}, "C_Q_MHz": {"r²SCAN": 225, "LAK": 224, "HSE06": 237}, "η": {"r²SCAN": 0.99, "LAK": 0.99, "HSE06": 0.98}}], "other_atoms_within_4_Å": {"columns": "the atom (and its neighbours), its distance from the defect in Å, C_Q in MHz in the perfect film in r²SCAN, the same here in r²SCAN, LAK and HSE06, and η here in r²SCAN", "rows": ["O 118 (In2Ga) 2.21 4.51 3.67 3.25 3.96 0.59", "In 26 (6 O) 2.60 -203 147 146 152 0.54", "In 14 (6 O) 2.64 323 110 109 114 0.95", "Ga 64 (4 O) 2.69 8.1 9.9 10.0 10.6 0.52", "O 150 (In3Zn) 2.74 -2.23 -2.09 -2.03 -2.08 0.80", "O 88 (In3Ga) 2.84 -2.36 -2.16 -2.08 -2.22 0.59", "O 75 (In3Zn) 2.91 1.68 1.58 1.48 1.74 0.94", "O 130 (In2Ga) 2.96 4.97 5.18 4.84 5.43 0.44", "In 54 (5 O) 3.12 112 116 114 122 0.09", "Zn 67 (4 O) 3.23 -16.7 16.8 17.2 17.3 0.95", "O 163 (In3Zn) 3.29 1.97 1.93 1.70 2.12 0.91", "In 2 (6 O) 3.35 164 163 160 172 0.63", "O 152 (In3Ga) 3.41 2.97 2.21 2.06 2.31 0.72", "O 128 (In4) 3.44 1.35 1.59 1.43 1.72 0.74", "O 108 (In3Zn) 3.54 -2.81 -2.74 -2.67 -2.90 0.75", "In 30 (5 O) 3.65 -152 -130 -128 -137 0.82", "O 127 (In3Zn) 3.66 -1.87 1.84 -1.74 1.96 0.97", "In 13 (6 O) 3.72 -141 -129 -127 -136 0.44", "O 171 (In3, was In4) 3.74 3.98 4.49 4.12 4.80 0.91", "In 56 (6 O) 3.81 202 211 210 219 0.34", "O 92 (In4) 3.84 1.35 1.31 1.18 1.44 0.59"]}, "run_times": ["r²SCAN ground state, with core levels and field gradients, in VASP, 2 runs (177 to 178 atoms): 513 to 661 s each on 16 vCPUs (Intel Xeon).", "LAK ground state, with core levels and field gradients, in VASP (178 atoms): 839 s on 16 vCPUs (AMD EPYC).", "HSE06 ground state, with core levels and field gradients, in VASP (178 atoms): 2,949 s on 16 vCPUs (Intel Xeon)."]}